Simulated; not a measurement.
{"title": "the dangling bond of (*Ge)₂(*SiH)Ge• taking F from CHF₃, on Si₀.₅Ge₀.₅(100)-(2×1), with one H on each dimer atom", "sort": "a dangling bond's halogenation", "process": "chemical etching, by neutral molecules or atoms in a vacuum, with no ions, light or solvent", "equation": "(*Ge)₂(*SiH)Ge• + CHF₃(g) → (*Ge)₂(*SiH)GeF + CHF₂(g)", "notation": "A star marks an atom that is bound to the rest of the solid, a dot a dangling bond, and (g) one molecule or atom in the gas.", "surface": "Si₀.₅Ge₀.₅(100)-(2×1), with one H on each dimer atom. On the reacting Ge atom, H was taken off, which leaves a dangling bond.", "molecules": ["CHF₃, trifluoromethane"], "series": [{"series": "A dangling bond takes a halogen from a molecule (the surface: Si₀.₅Ge₀.₅(100)-(2×1), with one H on each dimer atom; the site: 1; the atom's end groups: none; the atom's bonds to the solid: 3)", "what_changes": "the etchant", "here": "CHF₃"}, {"series": "A dangling bond takes a halogen from a molecule (the etchant: CHF₃; the atom's end groups: none; the atom's bonds to the solid: 3)", "what_changes": "the surface and its site", "here": "Si₀.₅Ge₀.₅(100)-(2×1), with one H on each dimer atom; site 1; (*Ge)₂(*SiH)Ge"}], "method": {"slab": "The slab was cut from the bulk crystal, with 7 atomic layers and an H-capped back. The lowest 2 layers and their H are held. For this record DFT relaxed all but the 32 held atoms of the slab's 79 (Ge₂₈Si₂₈H₂₃), in a periodic cell of 11.07 by 11.07 Å at 90° (1.22 nm²) that is 27.5 Å high. The cell's sides and the held atoms' places were set beforehand, with our DFT code, another plane-wave PAW code.", "dft": "Plane-wave PAW DFT in VASP 6.6.1, with a cutoff of 500 eV, a 2×2 mesh of k-points shifted from Γ by 0.5 and 0.5 of a step, Gaussian smearing of 0.01 eV and a dipole correction. Each gas is one molecule in a box, at the same cutoff. The PAW datasets are VASP's C_GW_new, F_GW_new, Ge_GW, Ge_d, H_GW and Si, whose projectors are applied in real space on slabs. Of an element's two, the one with the d shell as valence is for its atoms in the bonds that the search named, those that leave, those bound to N, O or F before the step, and a gas's. Structures were converged on r²SCAN+rVV10's own forces, to 0.03 eV/Å unless a doubt says otherwise, by our optimiser, in which a learned potential only chooses the next point. Each energy is then a single point from a fresh start, with its total moment held at a whole number. Where a closed shell on a slab had orbitals that polarise easily, or a narrow gap, a start with opposed moments was tried too, and a triplet if that won, if the gap was narrow or, in r²SCAN+rVV10, if one atom had filled and empty levels close together. A molecule with a small gap was tried at other total moments. Other methods began from r²SCAN+rVV10's moments, and on a slab kept an open shell's total. The lowest state is given, and that search can miss a lower one. The values in HSE06-D3(BJ), rev-vdW-DF2 and RPBE are such single points on r²SCAN+rVV10's structures, and not those methods' own minima or saddles. RPBE has no dispersion term, so can put a state that dispersion binds, as it does a large adsorbed molecule, far too high. Short launches in RPBE start each run, seed its spins, and print the charges of r²SCAN+rVV10's orbitals, which they then hold still. Their energies and forces, of which VASP can warn, aren't used. HSE06's exact exchange is on VASP's coarser grid (PRECFOCK = Fast), which by an estimate puts about 1% of such cases off by 0.02 to 0.05 eV, or over 10% of a small value.", "search": "Paths were searched with the potential PET-MAD (PET-MAD-S 1.6, learned from r²SCAN without spin), with D3(BJ) added. From 1 choice of reacting atoms it relaxed 112 poses with the bonds half made, tried to climb from 19 of them to saddles, and drove the bonds from 10 other starts, and found 8 paths, repeats included. 2 of the lowest paths were then tried in DFT. The record gives one that runs downhill from the gas if there is one, and otherwise the lowest, preferring those without side reactions. Each saddle has a negative curvature in DFT, and was followed down on both sides. A lower path, or another reaction altogether, may exist. Any barrier between the gas and the path's start wasn't searched for in DFT. Beside those counts, a second search from 40 new starts, with another learned potential, offered DFT two further paths. The path that is given came from it. The lowest product was also sought by a second search, from new starts.", "clusters": "A value “on a cluster” is the slab's in HSE06-D3(BJ), plus the named method's less HSE06-D3(BJ)'s on CH10F3Ge3Si, which is cut from each structure around the reacting atoms, with H on its 8 cut bonds. A gas is its own cluster. Those runs are PySCF's, all-electron and scalar-relativistic (X2C), with density fitting and no counterpoise correction. The functionals are in x2c-TZVPPall with added diffuse functions, and the VV10 and rVV10 terms are evaluated on densities that were converged without them. Whatever the cluster leaves out, such as most of a molecule's binding by dispersion, stays the hybrid's. As a test of the cut, the change from r²SCAN+rVV10 to HSE06-D3(BJ) in the barrier differs by 0.02 eV between cluster and slab, or 2% of that value. In six steps of deposition, ωB97M-V's values on a cluster lay a mean 0.07 eV (6%) from its values on the whole slab in our DFT code, mostly binding more, and 0.19 eV (25%) for one adsorption.", "zero_point_terms": "They are harmonic, from the vibrations of 10 atoms at and around the reacting bonds, with all the others held. DFT's are from central differences of 0.03 Å, which soften the turning of an X–H, so that a free H₂'s or HF's reads up to about 200i cm⁻¹. "}, "known_errors": ["For five abstractions of H from silanes and germane by H or Br atoms in the gas, whose measured activation energies are 0.03 to 0.22 eV, r²SCAN+rVV10 and HSE06-D3(BJ) gave no barrier, and CCSD(T) on r²SCAN+rVV10's paths was 67% too low, so all missed our mark. These checks, and any counts of repeated searches, are from calculations in our DFT code, another code. The quickest 26 of 28 steps that were searched afresh in both codes had the same sort of outcome, though in one a search found only a part of the path. Their r²SCAN+rVV10 barriers and other energies differed by a mean 0.018 eV (under 2%), and by at most 0.05 eV but for two reaction energies (0.13 and 0.28 eV), whose searches probably found different products. The other 2 weren't compared.", "In a random 44 steps with a whole barrier, a harder search from another seed moved that by a mean 0.04 eV (3%), and lowered no highest saddle by over 0.05 eV, but in two it found only a barrier 0.3 or 0.5 eV (5 or 48%) higher. Of eight with a partial or stray path, it lowered one by 1.05 eV (75% of those barriers' mean). Of 11 with no barrier, it gave a saddle in one. ", "Energies are electronic ones, extrapolated to no smearing, with no zero-point, thermal or entropy terms and no spin–orbit coupling. They hold for this slab and coverage, and the slab's size wasn't varied for this case."], "doubts": ["Semilocal DFT spreads an unpaired electron too widely, which usually lowers a radical's barriers, and can remove them.", "The alloy is one random arrangement, with each layer half Ge and every dimer Si–Ge, whereas Ge gathers at a real face."], "reacting_bonds": {"mechanism_searched": "The reacting Ge atom takes F from the molecule, whose rest leaves as a radical. Its taking H instead wasn't searched, and may be easier.", "site_and_mechanism": "directly", "bonds_to_form": ["Ge52–F82"], "bonds_to_break": ["F82–C80"]}, "outcome": "One saddle was found on the path.", "values": [{"quantity": "barrier", "definition": "The energy of the saddle less that of the adsorbed complex. The path itself starts 0.09 eV above the latter, and no barrier between those two was calculated.", "eV": {"r²SCAN+rVV10": 1.43, "HSE06-D3(BJ)": 1.69, "rev-vdW-DF2": 1.23, "RPBE": 1.21, "ωB97M-V on a cluster": 1.88}, "agreement": "The slab's 3 methods with dispersion span 0.46 eV, or 32% of r²SCAN+rVV10's value.", "zero_point_term_to_add_eV": {"r²SCAN+rVV10": -0.09}}, {"quantity": "saddle's energy from the gas", "definition": "The energy of the saddle less that of the reactants apart. It's negative where the saddle lies below the gas's level.", "eV": {"r²SCAN+rVV10": 1.21, "HSE06-D3(BJ)": 1.51, "rev-vdW-DF2": 1.04, "RPBE": 1.36, "ωB97M-V on a cluster": 1.71}, "agreement": "The slab's 3 methods with dispersion agree on the sign, and span 0.47 eV, or 39% of r²SCAN+rVV10's value. RPBE, without dispersion, has the same sign as r²SCAN+rVV10.", "zero_point_term_to_add_eV": {"r²SCAN+rVV10": -0.08}}, {"quantity": "reverse barrier", "definition": "The energy of the saddle less that of the path's end.", "eV": {"r²SCAN+rVV10": 0.85, "HSE06-D3(BJ)": 0.97, "rev-vdW-DF2": 0.55, "RPBE": 0.56, "ωB97M-V on a cluster": 1.17}, "agreement": "The slab's 3 methods with dispersion span 0.42 eV, or 49% of r²SCAN+rVV10's value.", "zero_point_term_to_add_eV": {"r²SCAN+rVV10": 0.0}}, {"quantity": "largest rise", "definition": "Each method's own largest rise from one state to a later one, between the reactants and the products, among the states that it calculated. In r²SCAN+rVV10 it's from the adsorbed complex to the saddle.", "eV": {"r²SCAN+rVV10": 1.43, "HSE06-D3(BJ)": 1.69, "rev-vdW-DF2": 1.23, "RPBE": 1.36, "ωB97M-V on a cluster": 1.88}, "agreement": "The slab's 3 methods with dispersion span 0.46 eV, or 32% of r²SCAN+rVV10's value.", "zero_point_term_to_add_eV": {"r²SCAN+rVV10": -0.09}}, {"quantity": "adsorption energy", "definition": "The energy of the adsorbed complex less that of the reactants apart. It's negative where the gas binds, before it reacts. Only places near the reacting sites were searched.", "eV": {"r²SCAN+rVV10": -0.21, "HSE06-D3(BJ)": -0.17, "rev-vdW-DF2": -0.18, "RPBE": 0.16, "ωB97M-V on a cluster": -0.17}, "agreement": "The slab's 3 methods with dispersion agree on the sign, and span 0.04 eV, or 19% of r²SCAN+rVV10's value. RPBE, without dispersion, has the opposite sign to r²SCAN+rVV10.", "zero_point_term_to_add_eV": {"r²SCAN+rVV10": 0.01}}, {"quantity": "reaction energy", "definition": "The energy of the products apart less that of the reactants apart. It's negative where the step releases energy. The surface after was relaxed from this path's end, and may not be in its lowest form.", "eV": {"r²SCAN+rVV10": 0.58, "HSE06-D3(BJ)": 0.7, "rev-vdW-DF2": 0.66, "RPBE": 0.6, "ωB97M-V on a cluster": 0.72}, "agreement": "The slab's 3 methods with dispersion agree on the sign, and span 0.12 eV, or 21% of r²SCAN+rVV10's value. RPBE, without dispersion, has the same sign as r²SCAN+rVV10.", "zero_point_term_to_add_eV": {"r²SCAN+rVV10": -0.11}}, {"quantity": "reaction energy before anything leaves", "definition": "The energy of the path's end less that of the reactants apart.", "eV": {"r²SCAN+rVV10": 0.36, "HSE06-D3(BJ)": 0.54, "rev-vdW-DF2": 0.49, "RPBE": 0.81, "ωB97M-V on a cluster": 0.54}, "agreement": "The slab's 3 methods with dispersion agree on the sign, and span 0.18 eV, or 50% of r²SCAN+rVV10's value. RPBE, without dispersion, has the same sign as r²SCAN+rVV10.", "zero_point_term_to_add_eV": {"r²SCAN+rVV10": -0.08}}, {"quantity": "desorption energy of what leaves", "definition": "The energy of the products apart less that of the path's end. It includes the surface's relaxation afterwards, and no barrier to it was searched for.", "eV": {"r²SCAN+rVV10": 0.22, "HSE06-D3(BJ)": 0.16, "rev-vdW-DF2": 0.17, "RPBE": -0.21, "ωB97M-V on a cluster": 0.18}, "agreement": "The slab's 3 methods with dispersion agree on the sign, and span 0.06 eV, or 27% of r²SCAN+rVV10's value. RPBE, without dispersion, has the opposite sign to r²SCAN+rVV10.", "zero_point_term_to_add_eV": {"r²SCAN+rVV10": -0.02}}], "rate_constants": {"about": "log₁₀ of rates in s⁻¹ over one saddle at one site, by harmonic transition-state theory. Each takes its method's energies, and r²SCAN+rVV10's quantum vibrations of the atoms that the zero-point terms cover, with those under 50 cm⁻¹ raised to that. The spread is that of the methods with dispersion. It isn't the whole error, since tunnelling, other paths, anharmonic motion and the other atoms' entropy are left out. None is given where a barrier is too low for the theory, or from a molecule that the method binds by under 3kT. They haven't been checked against measurements, and aren't rates of growth or etching.", "tables": [{"of": "From the gas over the saddle. It's for a free site and an ideal gas at 1 Torr, and holds while adsorbed molecules mostly desorb again. None is given where they would mostly fill the site.", "rates": [{"celsius": 25, "log10_per_second": {"r²SCAN+rVV10": -17.4, "HSE06-D3(BJ)": -22.5, "rev-vdW-DF2": -14.5, "RPBE": -19.9, "ωB97M-V on a cluster": -25.8}, "spread_in_decades": 11.3}, {"celsius": 250, "log10_per_second": {"r²SCAN+rVV10": -8.5, "HSE06-D3(BJ)": -11.4, "rev-vdW-DF2": -6.9, "RPBE": -10.0, "ωB97M-V on a cluster": -13.4}, "spread_in_decades": 6.5}, {"celsius": 600, "log10_per_second": {"r²SCAN+rVV10": -3.6, "HSE06-D3(BJ)": -5.3, "rev-vdW-DF2": -2.6, "RPBE": -4.4, "ωB97M-V on a cluster": -6.5}, "spread_in_decades": 3.9}]}, {"of": "From the adsorbed complex over the saddle. The molecule can desorb instead, so this doesn't rank gases by how readily they react.", "rates": [{"celsius": 25, "log10_per_second": {"r²SCAN+rVV10": -10.1, "HSE06-D3(BJ)": -14.5, "rev-vdW-DF2": -6.7, "RPBE": null, "ωB97M-V on a cluster": -17.8}, "spread_in_decades": 11.1}, {"celsius": 250, "log10_per_second": {"r²SCAN+rVV10": -0.2, "HSE06-D3(BJ)": -2.7, "rev-vdW-DF2": 1.7, "RPBE": null, "ωB97M-V on a cluster": -4.6}, "spread_in_decades": 6.3}]}, {"of": "Backwards from the path's end over the saddle. The molecule can desorb instead, so this doesn't rank gases by how readily they react.", "rates": [{"celsius": 25, "log10_per_second": {"r²SCAN+rVV10": -2.1, "HSE06-D3(BJ)": -4.1, "rev-vdW-DF2": 3.0, "RPBE": null, "ωB97M-V on a cluster": -7.6}, "spread_in_decades": 10.6}, {"celsius": 250, "log10_per_second": {"r²SCAN+rVV10": 4.1, "HSE06-D3(BJ)": null, "rev-vdW-DF2": 7.0, "RPBE": null, "ωB97M-V on a cluster": 1.0}}]}]}, "notes": ["A separate search over sites and conformers found no product of this equation alone that lies more than 0.05 eV below this path's."], "states": {"about": "All of these are r²SCAN+rVV10's, unless a key names another method. An atom's number is its place in the cell, and a bonded neighbour is any atom within about 1.3 times the sum of the covalent radii, which at a saddle can be a mere contact. Energies count from the surface before the step, with any arriving gas far away. An imaginary wavenumber is from DFT's curvature along a direction that the optimiser's model gave, so its size is roughly a lower limit. Stiff vibrations are the harmonic ones above 1300 cm⁻¹, of the atoms around the reacting bonds alone. An atom's moment is that within its Voronoi cell. A slab's gap and edges are those of the whole thin slab at its k-points, surface states and underside included, so they aren't the material's own. Those points omit Γ, so they can overstate even the slab's gap, and serve only to compare states. Where a molecule has no bound empty level, its LUMO is a state of its box. The dipole is the whole cell's, and is positive where its positive end is on top. Bader's charges are left out where their basins were doubtful, and on a slab with covalent bonds between like atoms, where their signs can mislead. Hirshfeld's are on another scale, and are usually several times smaller. ", "in_order": [{"state": "the surface before the step", "is": "a minimum", "stiff_vibrations_per_cm": [2156], "bonded_neighbours_Å": {"Ge52": "Ge44 2.45, Ge45 2.45, Si49 2.46"}, "hirshfeld_charges_e": {"Ge52": 0.01}, "moments_muB": {"cell": 1.0, "Ge52": 0.59}, "gap_eV": {"r²SCAN+rVV10": 0.89, "HSE06-D3(BJ)": 1.24}, "band_edges_from_the_vacuum_eV": {"r²SCAN+rVV10": {"highest_filled": -4.99, "lowest_empty": -4.1}, "HSE06-D3(BJ)": {"highest_filled": -5.15, "lowest_empty": -3.92}}, "dipole_e_Å": -0.01}, {"state": "the arriving gas", "is": "a molecule of CHF₃", "lengths_Å": {"F82–C80": 1.34}, "stiff_vibrations_per_cm": [1368, 1372, 3106], "bonded_neighbours_Å": {"C80": "H81 1.09, F82 1.34, F84 1.34, F83 1.34", "F82": "C80 1.34"}, "hirshfeld_charges_e": {"C80": 0.25, "F82": -0.1}, "homo_lumo_gap_eV": {"r²SCAN+rVV10": 9.81, "HSE06-D3(BJ)": 10.62}}, {"state": "the adsorbed complex", "is": "a minimum off the path, the lowest that was found with the gas whole, which may lie at another site", "energy_eV": -0.21, "lengths_Å": {"F82–C80": 1.34, "F84–Ge44": 3.38, "F84–Si47": 3.36}, "stiff_vibrations_per_cm": [1355, 1362, 2159, 3099], "bonded_neighbours_Å": {"Ge44": "Si51 2.39, Ge36 2.44, Ge52 2.45, Ge39 2.46", "Si47": "Si55 2.35, Ge38 2.38, Ge50 2.40, Ge39 2.41", "C80": "H81 1.09, F83 1.34, F82 1.34, F84 1.35", "F82": "C80 1.34", "F84": "C80 1.35"}, "hirshfeld_charges_e": {"Ge44": -0.01, "Si47": 0.0, "C80": 0.24, "F82": -0.09, "F84": -0.07}, "moments_muB": {"cell": 1.0, "Ge52": 0.55}, "gap_eV": {"r²SCAN+rVV10": 0.87, "HSE06-D3(BJ)": 1.22}, "dipole_e_Å": -0.05}, {"state": "the path's start", "is": "a minimum", "energy_eV": -0.12, "lengths_Å": {"Ge52–F82": 3.4, "F82–C80": 1.34}}, {"state": "the saddle", "is": "a saddle", "energy_eV": 1.21, "lengths_Å": {"Ge52–F82": 2.04, "F82–C80": 1.81}, "angles_deg": {"C80–F82–Ge52": 158}, "imaginary_wavenumber_per_cm": 590, "stiff_vibrations_per_cm": [1348, 2157, 3166], "bonded_neighbours_Å": {"Ge52": "F82 2.04, Ge45 2.44, Ge44 2.45, Si49 2.47", "C80": "H81 1.09, F84 1.31, F83 1.31", "F82": "Ge52 2.04"}, "hirshfeld_charges_e": {"Ge52": 0.1, "C80": 0.22, "F82": -0.21}, "moments_muB": {"cell": 1.0, "C80": 0.34, "Ge52": 0.25}, "gap_eV": {"r²SCAN+rVV10": 0.73, "HSE06-D3(BJ)": 1.04}, "dipole_e_Å": 0.18}, {"state": "the path's end", "is": "a minimum", "energy_eV": 0.36, "lengths_Å": {"Ge52–F82": 1.77, "F82–C80": 3.06}, "stiff_vibrations_per_cm": [1311, 2166, 3089], "bonded_neighbours_Å": {"Ge52": "F82 1.77, Ge44 2.44, Ge45 2.45, Si49 2.46", "C80": "H81 1.09, F84 1.32, F83 1.34", "F82": "Ge52 1.77"}, "hirshfeld_charges_e": {"Ge52": 0.18, "C80": 0.14, "F82": -0.26}, "moments_muB": {"cell": 1.0, "C80": 0.73}, "gap_eV": {"r²SCAN+rVV10": 1.65, "HSE06-D3(BJ)": 2.03}, "dipole_e_Å": -0.13}, {"state": "the surface after the step", "is": "a minimum", "lengths_Å": {"Ge52–F82": 1.77}, "stiff_vibrations_per_cm": [2168], "bonded_neighbours_Å": {"Ge52": "F82 1.77, Ge44 2.44, Ge45 2.45, Si49 2.46", "F82": "Ge52 1.77"}, "hirshfeld_charges_e": {"Ge52": 0.18, "F82": -0.26}, "gap_eV": {"r²SCAN+rVV10": 1.65, "HSE06-D3(BJ)": 2.04}, "band_edges_from_the_vacuum_eV": {"r²SCAN+rVV10": {"highest_filled": -5.38, "lowest_empty": -3.73}, "HSE06-D3(BJ)": {"highest_filled": -5.6, "lowest_empty": -3.56}}, "dipole_e_Å": -0.22}, {"state": "the leaving gas", "is": "a molecule of CHF₂", "stiff_vibrations_per_cm": [1317, 3102], "bonded_neighbours_Å": {"C80": "H81 1.09, F83 1.33, F84 1.33"}, "hirshfeld_charges_e": {"C80": 0.13}, "moments_muB": {"molecule": 1.0, "C80": 0.74}, "homo_lumo_gap_eV": {"r²SCAN+rVV10": 3.58, "HSE06-D3(BJ)": 4.52}}]}, "structures": {"about": "Positions in Å of the reacting groups and the atoms that hold them, with the vacuum along +z. The minima and saddles are r²SCAN+rVV10's. The slab is periodic in its plane, so two bonded atoms may be printed a cell apart.", "the path's start": "Ge44 6.83 1.43 13.94; Ge45 9.64 4.23 13.87; Si49 6.05 5.09 15.12; Ge52 7.77 3.33 15.18; C80 10.57 1.93 18.62; H81 10.71 0.89 18.94; F82 9.52 2.03 17.79; F83 11.66 2.37 17.96; F84 10.36 2.73 19.67", "the saddle": "Ge44 6.83 1.41 13.94; Ge45 9.64 4.23 13.85; Si49 6.06 5.10 15.13; Ge52 7.78 3.32 15.15; C80 10.10 2.55 18.03; H81 9.97 1.53 18.37; F82 8.73 2.84 16.89; F83 11.15 2.78 17.28; F84 9.95 3.48 18.95", "the path's end": "Ge44 6.82 1.40 13.94; Ge45 9.66 4.25 13.87; Si49 6.03 5.11 15.12; Ge52 7.74 3.34 15.10; C80 11.00 2.50 17.75; H81 11.89 1.99 18.12; F82 8.14 2.96 16.78; F83 11.06 2.79 16.44; F84 10.66 3.57 18.45"}, "run_times": ["search for the step's paths with the learned potential PET-MAD and D3(BJ) (84 atoms): 2,608 s on 16 vCPUs (AMD EPYC).", "starts for a second search with the learned potential PET-MAD and D3(BJ) (84 atoms): 217 s on 8 vCPUs (Intel Xeon).", "searches for saddles and their ends with a learned potential, and not DFT (84 atoms): 59 s on one shared H100.", "single points on a second search's paths with the learned potential PET-MAD and D3(BJ) (84 atoms): 105 s on 4 vCPUs (AMD EPYC).", "search for the lowest product with the learned potential PET-MAD and D3(BJ) (84 atoms): 154 s on 16 vCPUs (AMD EPYC).", "first guesses at the step's saddles with the learned potential PET-MAD and D3(BJ) (84 atoms): 301 s on 16 vCPUs (AMD EPYC).", "relaxations with a learned potential, and not DFT (80 atoms): 10 s on one shared H100.", "checks of the proposed structures with the learned potential PET-MAD and D3(BJ) (84 atoms): 60 s on 8 vCPUs (AMD EPYC).", "single points of a molecule or a capped cluster in HSE06-D3(BJ), ωB97M-V, r²SCAN+rVV10, in a triple-zeta basis, in PySCF, 7 runs (4 to 18 atoms): 24 to 547 s each on 8 vCPUs (AMD EPYC, Intel Xeon)."]}